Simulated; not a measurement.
{"formula": "Ni3VTe4", "space_group": "P-43m", "property": "relaxed structure and formation energy", "method": {"name": "r²SCAN", "program": "dft", "known_error": "On magnetic metals in our tests, it missed measured formation enthalpies by 0.08 eV per atom and volumes by 2% on average. Its competing phases and elements may have used any of our builds. Put on one zero, their energies agreed within 0.13 meV per atom in nine of ten, but about one magnetic run in fifty ended in another state."}, "notes": ["A learned potential took the relaxation's first steps, and DFT finished it. No distortion of lower symmetry was looked for, except any that an order of spins or orbitals brings, so the crystal may be unstable against one.", "The values with spin–orbit coupling rest on a further run, with no atom moved and the spins started along c. All the others leave it out.", "The hull is built from a list of measured and predicted phases of these elements, in the same method. Most of those were relaxed by a learned potential and then loosely by DFT, which in a few left the potential's cell as it was.", "In our tests the cohesive energies of 22 transition metals missed by 0.4 eV per atom on average, and a compound carries its elements' errors in proportion.", "The states at the Fermi level are averaged over about 0.1 eV.", "The formation energy is relative to ferromagnetic fcc Ni, bcc V and trigonal Te.", "Our list of phases has no other structure of this formula, so none was compared.", "r²SCAN can give a metal moments that are too large, or that the real one lacks, and can choose the wrong order."], "values": {"formation_energy_eV_per_atom": -0.259, "energy_above_hull_meV_per_atom": 57, "cohesive_energy_eV_per_atom": 3.72, "band_gap_eV": 0.0, "states_at_fermi_level_per_eV_per_atom": 0.5, "unenhanced_sommerfeld_coefficient_mJ_per_K2_per_mol_of_atoms": 1.18, "density_g_per_cm3": 6.57, "volume_Å3_per_atom": 23.28, "magnetic_order": "ferromagnetic", "kind_of_order_is_decided_in_this_method": true, "net_moment_μB_per_formula_unit": 2.44, "formation_energy_with_spin_orbit_eV_per_atom": -0.25, "band_gap_with_spin_orbit_eV": 0.0, "states_at_fermi_level_with_spin_orbit_per_eV_per_atom": 0.53, "dimensions_of_bonding": 3, "is_polar": false, "nearest_neighbours_Å": {"Ni–Te": 2.5, "V–Te": 2.56}, "neighbours": {"Ni": "4 Te at 2.50 Å and 2 V at 2.86 Å [NiTe₄ tetrahedron]", "V": "4 Te at 2.56 Å and 6 Ni at 2.86 Å [VTe₄ tetrahedron]", "Te": "3 Ni at 2.50 Å and 1 V at 2.56 Å"}, "lowest_mixture_of_other_formulas": [{"formula": "Ni2VTe3", "space_group": "P2_1/m", "share_of_atoms": 0.75, "formation_energy_eV_per_atom": -0.356, "structure_is_by_analogy": true}, {"formula": "Ni3Te4", "space_group": "Fd-3m", "share_of_atoms": 0.146, "formation_energy_eV_per_atom": -0.221, "structure_is_by_analogy": true}, {"formula": "Ni3Te2", "space_group": "R32", "share_of_atoms": 0.104, "formation_energy_eV_per_atom": -0.162, "structure_is_by_analogy": true}], "energy_above_that_mixture_meV_per_atom": 57}, "structure": {"cell": {"a": 5.711}, "sites": [["Ni", "3c", 0, 0.5, 0.5], ["V", "1b", 0.5, 0.5, 0.5], ["Te", "4e", 0.2415, 0.2415, 0.2415]], "relaxed_in": "r²SCAN", "before_relaxation": {"source": "a calculated one, made by putting other elements into a structure from the Materials Project or the Crystallography Open Database and relaxing it with the learned potential PET-OMat", "space_group": "P-43m", "cell": {"a": 5.732}, "sites": [["Ni", "3c", 0, 0.5, 0.5], ["V", "1b", 0.5, 0.5, 0.5], ["Te", "4e", 0.2425, 0.2425, 0.2425]]}}, "notes_on_the_results": {"notes": ["Through its 4 Te, Ni shares edges with 2 V, and corners with 8 Ni (Ni–Te–Ni 108°). Through its 4 Te, V shares edges with 6 Ni.", "The Ni₃Te₂ in the mixture lies 14 meV per atom below a measured form, which is in space group P2_1/m (COD 1533591)."]}, "run_times": {"relaxation_and_ground_state": ["The learned potential PET-OMat, first guess at the structure, which DFT may not use (8 atoms): 5 s on 4 vCPUs (AMD EPYC).", "r²SCAN single point, 8 runs (8 atoms): from 6 s (256 k-points, light settings) to 25 s (432 k-points, spin-polarised) on 4 vCPUs (AMD EPYC), summing to 2.1 min.", "r²SCAN single point, 5 runs (16 atoms, spin-polarised): from 15 s to 42 s (both of those: 128 k-points, light settings) on 16 vCPUs (AMD EPYC), summing to 2.2 min.", "r²SCAN relaxation (8 atoms, 256 k-points, spin-polarised, 5 steps): 15 s on 16 vCPUs (AMD EPYC).", "r²SCAN single point with band energies (8 atoms, 432 k-points, bands at 55 k-points, spin-polarised): 16 s on 16 vCPUs (AMD EPYC).", "r²SCAN single point with density of states (8 atoms, 5×5×5 k-mesh, 10×10×10 k-mesh for the density of states, spin-polarised): 23 s on 4 vCPUs (AMD EPYC).", "r²SCAN+SOC single point with density of states (8 atoms, 5×5×5 k-mesh, 10×10×10 k-mesh for the density of states): 39 s on 16 vCPUs (AMD EPYC).", "Together these used 65 vCPU-minutes."]}}